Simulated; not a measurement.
{"formula": "C12H10Br6CuN2O2", "space_group": "P2_1/c", "property": "Bader charges", "method": {"name": "r²SCAN+rVV10, with Bader's analysis of the density", "program": "our DFT code", "known_error": "In our tests on over 100 crystals, our DFT code's and VASP's mean charges of an element differed by 0.01 e in the median, and by about 0.3 e at most, in perchlorates, where our DFT code's match a calculation with all the electrons."}, "notes": ["Sites are numbered by element in the order of the structure's list, and are given only where an element's atoms differ by 0.05 e or more.", "A Bader charge is not an oxidation state: in a salt it's usually smaller, and in an alloy it also counts how the atoms share the space.", "Our own script averages the atoms' charges, and gives any maximum of the density on a bond between two like atoms of a non-metal or metalloid to those atoms.", "The remaining notes are on the crystal's structure and ground state.", "r²SCAN binds monovalent Cu in oxides too weakly against divalent Cu and the metal, by about 0.1 eV for each Cu atom in our test against measurement. So it makes Cu₂O unstable against CuO and Cu, though the real one is stable.", "Without a U, the gap in r²SCAN+rVV10 of a compound with moments on an open d shell can be several times too narrow.", "r²SCAN+rVV10 can choose the wrong magnetic order, or give one to a crystal that really has none."], "caution": "The crystal's structure or ground state is in some doubt; see the notes after the results.", "structure": {"cell": {"a": 4.623, "b": 12.99, "c": 16.197, "beta": 107}, "sites": [["N", "4e", 0.2213, 0.0893, 0.9414], ["H", "4e", 0.1503, 0.7148, 0.232], ["H", "4e", 0.0763, 0.1332, 0.8957], ["H", "4e", 0.3594, 0.0512, 0.912], ["H", "4e", 0.3532, 0.1379, 0.986], ["H", "4e", 0.4391, 0.5309, 0.8941], ["Cu", "2a", 0, 0, 0], ["C", "4e", 0.0029, 0.1524, 0.2662], ["C", "4e", 0.0584, 0.1257, 0.1893], ["C", "4e", 0.1477, 0.0969, 0.3398], ["C", "4e", 0.2526, 0.0447, 0.181], ["C", "4e", 0.333, 0.0139, 0.3369], ["C", "4e", 0.376, 0.5114, 0.7583], ["O", "4e", 0.3147, 0.0226, 0.1097], ["Br", "4e", 0.0918, 0.1358, 0.4472], ["Br", "4e", 0.1338, 0.7036, 0.4111], ["Br", "4e", 0.3941, 0.1305, 0.7475]], "relaxed_in": "r²SCAN+rVV10", "starting_structure": "a measured one from the Crystallography Open Database"}, "values": {"mean_charges_e": {"N": -1.16, "H": 0.3, "Cu": 1.11, "C": 0.1, "O": -1.23, "Br": -0.09}, "charges_of_unlike_sites_e": {"H1": 0.1, "H2": 0.41, "H3": 0.48, "H4": 0.42, "H5": 0.1, "C1": 0.04, "C2": -0.12, "C3": -0.09, "C4": 0.83, "C5": 0.06, "C6": -0.11}, "mean_basin_volumes_Å3": {"N": 14.5, "H": 4.9, "Cu": 11.5, "C": 10.1, "O": 13.8, "Br": 36.6}}, "ground_state": {"method": "r²SCAN+rVV10", "program": "our DFT code", "energy_above_hull_meV_per_atom": 296, "magnetic_order": "ferromagnetic", "kind_of_order_is_decided_in_this_method": false}, "notes_on_the_results": {"notes": ["The remaining notes are on the crystal's structure and ground state.", "The magnetic order is undecided, since the lowest states are too close to rank with confidence."]}, "run_times": {"this_property": ["Our DFT code, r²SCAN+rVV10 single point with Bader charges (66 atoms, 48 k-points, spin-polarised): 2.8 min on 16 vCPUs (Intel Xeon)."]}}